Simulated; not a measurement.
{"step": "a step that breaks As4–H249, As7–As8 and Al144–F248 and forms As1–As8, As7–H249, Al118–O183, Al152–F248, O167–Al173 and Al233–F248, which the search gave in place of As–As + HF → As–F + H–As", "site": "one of the stack's own As–As bonds", "place": "1.2 Å into the In₀.₅Ga₀.₅As from interface 2, the lower As-terminated (001) face of In₀.₅Ga₀.₅As under Al₂O₃", "stack": "Al₂O₃ on As-terminated In₀.₅Ga₀.₅As(001)", "model": "The clean cell has 247 atoms and is 11.8 × 11.7 Å in the plane. It repeats 20 Å of In₀.₅Ga₀.₅As and 12 Å of amorphous Al₂O₃, with no vacuum. The cell is a periodic stack of 20 Å of In₀.₅Ga₀.₅As(001), at its own r²SCAN lattice in the plane, and 12 Å of amorphous Al₂O₃, of about 3.2 g/cm³. The alloy is ordered, with In and Ga in alternate planes that are normal to the interface. The channel's two faces have 13 As–Al and 4 As–H bonds, and 4 As–As between their own atoms. The film has just enough oxygen to close every shell. The learned potentials NEP89 and PET-MAD melted the film and cooled it over about 110 ps, with restraints that kept the faces' chosen bonds, the layers and a small dipole, and kept it from crystallising. It was chosen from several such quenches for a clean gap and a weak field in the channel, in r²SCAN. r²SCAN made and undid 12 defects in it, to let it settle, and relaxed its atoms and its period. A real interface has many local structures, and this is only one model. Its faces' As was allowed to bond to the film's metal but not to O, which sets a large dipole. Seven As atoms there are threefold. In HSE06 the film's bands, and probably its defects' levels with them, lie 1.7 eV lower against the channel than on a cation-terminated (001) face, and the barrier for electrons is 1.1 eV in place of 2.8. Measured barriers are nearer the latter.", "method": "Plane-wave PAW DFT in our DFT code, with waves that fade out about a cutoff of 510 eV and end at 561, the one k-point (¼, ¼, ¼) and 0.01 eV of Gaussian smearing. A model of springs sketched routes for this step, with its possible partners and the sides from which they meet. PET-MAD and another learned potential followed those, and proposed 6 routes. The meta-GGA r²SCAN took a single point at each one's top, and relaxed the ends of each, with all atoms free in a fixed lattice. It ran a climbing-image nudged elastic band of five inner images on 2 of them, and the one with about the lowest top is given, with a preference for the named bonds and for low ends. That path dipped under an end, so it was run again from the dip. The screened hybrid HSE06 then relaxed that route's ends and band again. The values in the double range-separated hybrid HISS are single points on HSE06's structures. The values in r²SCAN+rVV10 and the GGA RPBE are single points on r²SCAN's structures. The periodic images of each stage's fitted dipole are removed by this study's own model of layered dielectrics. Every functional's start, top and end were solved with a search for lower electronic states. This is one step at one site of one model, and another mechanism can be lower. The energies have no vibrations, tunnelling or temperature.", "known_errors": "Against 10 measured activation energies of H₂'s reaction with dangling bonds and of the H's loss, with zero-point terms, HSE06 was 0.35 eV off on average (16% of their size). That missed our marks, but beat predicting no change between like cases. The others' mean misses were: HISS 0.36 eV (17%), r²SCAN 0.39 eV (18%). At the Si and Ge of a channel, its barriers counted from H₂ in the gas were on average 0.33 eV too low (21%), and its energies to free an H atom 0.48 eV too high (18%). Some of the measured barriers count from H₂ dissolved in the oxide, which could move that first error by 0.1 eV (6%) either way. Those are all in Si, SiGe, SiC or SiO₂, and no other material's, passivant's or step's energy was checked. In 162 cases drawn at random, a wider search from another seed found a top over 0.1 eV lower in r²SCAN for 11, by up to 1.05 eV (65% of its barrier). In 124 cases, VASP's r²SCAN barrier on the same structures differed by 0.01 eV on average (0.9%).", "notes": ["The path was begun for the named step, so a more direct one between these ends can be much lower.", "In HSE06 and r²SCAN the step between the relaxed ends differs from its name, as As4–H249 also breaks, F248–H249 is parted at both ends, As1–As8 also forms and As8–F248 is parted at both ends.", "In HSE06 and r²SCAN no part of the molecule ends on the bond's own As8."], "conventions": "The reaction energy is the end's less the start's. Each is this route's own local minimum, with the reactants or the products side by side, and their lowest form can lie well under it. Atoms keep their numbers in the clean stack, but for added ones and the site's own H, which follow those, and z runs across the layers. Each near atom is given in one periodic image, so a bond may cross the cell's edge. An IAO charge is an atom's charge in our DFT code's intrinsic atomic orbitals.", "bonds_in_HSE06": {"broken": ["As4–H249", "As7–As8", "Al144–F248"], "formed": ["As1–As8", "As7–H249", "Al118–O183", "Al152–F248", "O167–Al173", "Al233–F248"]}, "barrier_eV": {"HSE06": 1.12, "HISS": 1.24, "r²SCAN": 1.21, "r²SCAN+rVV10": 1.18, "RPBE": 1.05}, "reverse_barrier_eV": {"HSE06": 2.09, "HISS": 2.21, "r²SCAN": 2.15, "r²SCAN+rVV10": 2.14, "RPBE": 1.85}, "reaction_energy_eV": {"HSE06": -0.96, "HISS": -0.97, "r²SCAN": -0.95, "r²SCAN+rVV10": -0.96, "RPBE": -0.81}, "eV over the neutral site alone and HF in the gas": {"start": {"HSE06": -0.64, "HISS": -0.78, "r²SCAN": -0.95, "r²SCAN+rVV10": -1.09, "RPBE": -0.22}, "top": {"HSE06": 0.48, "HISS": 0.46, "r²SCAN": 0.25, "r²SCAN+rVV10": 0.09, "RPBE": 0.83}, "end": {"HSE06": -1.6, "HISS": -1.75, "r²SCAN": -1.9, "r²SCAN+rVV10": -2.05, "RPBE": -1.03}}, "agreement_of_the_functionals": {"spread_of_the_barrier": "0.19 eV, or 17% of HSE06's barrier", "all_give_the_reaction_energy_one_sign": true}, "paths": {"HSE06": {"distance_along_it_angstrom": [0.0, 2.25, 3.82, 6.5, 9.1, 11.47, 13.5], "uncorrected_energy_eV": [0.0, 0.4, 0.49, 1.11, -0.23, -0.17, -0.96], "lengths_angstrom": {"As1–As8": [4.29, 4.25, 4.24, 4.21, 4.05, 2.49, 2.48], "As4–H249": [1.52, 4.1, 4.15, 3.81, 4.02, 4.19, 5.45], "As7–As8": [2.47, 2.47, 2.47, 2.5, 2.46, 3.89, 4.65], "As7–H249": [4.54, 4.68, 3.92, 2.1, 1.53, 1.53, 1.52], "As8–F248": [4.87, 4.74, 3.84, 3.02, 3.73, 4.97, 5.06], "Al118–O183": [2.58, 2.63, 2.64, 2.65, 2.02, 2.01, 2.01], "Al144–F248": [1.77, 2.12, 2.82, 3.14, 3.22, 3.2, 3.2], "Al152–F248": [4.71, 4.53, 4.46, 3.64, 1.94, 1.89, 1.9], "O167–Al173": [2.63, 2.61, 2.58, 2.67, 1.89, 1.88, 1.89], "Al233–F248": [3.97, 4.02, 3.76, 2.63, 1.75, 1.76, 1.76], "F248–H249": [1.67, 0.96, 0.99, 0.96, 2.48, 2.53, 3.3]}}, "r²SCAN": {"distance_along_it_angstrom": [0.0, 2.35, 4.22, 6.7, 9.57, 11.19, 13.15], "uncorrected_energy_eV": [0.0, 0.47, 0.58, 1.2, -0.09, -0.16, -0.94], "lengths_angstrom": {"As1–As8": [4.28, 4.24, 4.23, 4.21, 3.61, 2.5, 2.49], "As4–H249": [1.52, 4.21, 4.12, 3.78, 4.14, 4.15, 5.43], "As7–As8": [2.49, 2.49, 2.49, 2.51, 2.58, 3.93, 4.66], "As7–H249": [4.53, 4.8, 3.8, 2.09, 1.52, 1.53, 1.52], "As8–F248": [4.88, 4.7, 3.65, 3.04, 4.03, 4.98, 5.05], "Al118–O183": [2.59, 2.65, 2.66, 2.66, 2.01, 2.03, 2.02], "Al144–F248": [1.77, 2.09, 2.93, 3.13, 3.2, 3.2, 3.2], "Al152–F248": [4.71, 4.53, 4.36, 3.67, 1.9, 1.89, 1.9], "O167–Al173": [2.62, 2.58, 2.59, 2.68, 1.9, 1.89, 1.89], "Al233–F248": [3.98, 4.01, 3.7, 2.69, 1.76, 1.76, 1.77], "F248–H249": [1.68, 1.0, 1.01, 0.97, 2.5, 2.55, 3.28]}}}, "hydrogen's_vibrations_in_r²SCAN": {"moving_atoms_with_all_others_held": ["H249"], "harmonic_modes_per_cm": {"start": [546, 605, 2040], "top": [596, 694, 2959], "end": [542, 589, 2139]}, "note": "The top's unstable mode needs atoms that are held here, so it isn't among these, and the top's zero-point term keeps a mode too many.", "zero_point_energy_to_add_eV": {"barrier": {"H": 0.066, "D": 0.046}, "reverse_barrier": {"H": 0.061, "D": 0.043}, "reaction_energy": {"H": 0.005, "D": 0.003}}}, "rates": {"about": "Estimates as (kT/h) exp(−barrier/kT), with any zero-point term above, and with no entropy or tunnelling. They are for atoms that already lie as at that end, so the supply of a reactant isn't in them. A barrier under 0.15 eV has none, nor has a path with no top between its ends, or an end that is held or that lies over a dip. The isotope ratio is from the harmonic partition functions of the modes above. An error of 0.1 eV is a factor of 18 at 125 °C, and of 6 at 400 °C.", "forward at 125 °C": {"log10_per_second": {"HSE06": -2.1, "HISS": -3.6, "r²SCAN": -3.2, "r²SCAN+rVV10": -2.9, "RPBE": -1.2}, "spread_in_decades": 2.4, "rate_over_that_with_D_for_every_moving_H": 0.6}, "forward at 400 °C": {"log10_per_second": {"HSE06": 4.3, "HISS": 3.4, "r²SCAN": 3.6, "r²SCAN+rVV10": 3.8, "RPBE": 4.8}, "spread_in_decades": 1.4, "rate_over_that_with_D_for_every_moving_H": 0.8}, "reverse at 125 °C": {"log10_per_second": {"HSE06": -14.3, "HISS": -15.8, "r²SCAN": -15.1, "r²SCAN+rVV10": -14.9, "RPBE": -11.3}, "spread_in_decades": 4.5, "rate_over_that_with_D_for_every_moving_H": 0.6}, "reverse at 400 °C": {"log10_per_second": {"HSE06": -3.0, "HISS": -3.9, "r²SCAN": -3.4, "r²SCAN+rVV10": -3.3, "RPBE": -1.2}, "spread_in_decades": 2.7, "rate_over_that_with_D_for_every_moving_H": 0.8}}, "electrons_in_HSE06": {"gap of In₀.₅Ga₀.₅As, eV": 0.52, "start": {"iao_charges": {"F248": -0.59, "H249": 0.12, "As7": -0.17, "As8": 0.1}}, "top": {"iao_charges": {"F248": -0.45, "H249": 0.4, "As7": -0.25, "As8": 0.12}}, "end": {"iao_charges": {"F248": -0.51, "H249": 0.0, "As7": -0.13, "As8": 0.08}}}, "ends_in_HSE06": {"start": [{"atom": "F248", "bonds_angstrom": {"Al144": 1.769}}, {"atom": "H249", "bonds_angstrom": {"As4": 1.525}}, {"atom": "As7", "bonds_angstrom": {"As8": 2.475, "Ga16": 2.568, "Al111": 2.641, "In15": 2.795}, "bond_angles_degrees": [93.2, 98.9, 99.4, 105.6, 111.9, 141.9]}, {"atom": "As8", "bonds_angstrom": {"H108": 1.502, "As7": 2.475, "Ga14": 2.572, "In11": 2.652}, "bond_angles_degrees": [96.6, 100.9, 106.1, 113.7, 118.3, 118.3]}], "end": [{"atom": "F248", "bonds_angstrom": {"Al233": 1.764, "Al152": 1.9}, "bond_angles_degrees": [117.2]}, {"atom": "H249", "bonds_angstrom": {"As7": 1.517}}, {"atom": "As7", "bonds_angstrom": {"H249": 1.517, "Ga16": 2.495, "Al111": 2.628, "In15": 2.781}, "bond_angles_degrees": [88.1, 92.7, 97.7, 108.0, 114.6, 136.6]}, {"atom": "As8", "bonds_angstrom": {"H108": 1.504, "As1": 2.481, "Ga14": 2.638, "In11": 2.736}, "bond_angles_degrees": [101.1, 104.6, 110.3, 110.3, 113.2, 116.0]}]}, "near_atoms_in_HSE06_angstrom": {"start": {"H249": [-2.34, 1.46, 0.53], "F248": [-1.65, 2.7, -0.35], "As7": [0.93, -1.68, 0.59], "In15": [-1.31, -0.86, 2.05], "As8": [2.38, 0.29, 0.97], "O160": [-1.9, 0.23, -2.1], "H108": [2.79, 0.48, -0.47], "O167": [1.78, -0.42, -2.54], "Al233": [1.13, 1.15, -2.72], "Al111": [1.8, -2.04, -1.88], "O205": [0.04, 2.4, -2.12], "O176": [-0.02, -2.31, -2.53], "Ga14": [1.32, 2.39, 2.02], "Al152": [-1.41, -1.27, -2.88], "As23": [0.09, 0.8, 3.54], "As4": [-3.33, 0.38, 0.95], "Al218": [-3.55, 0.42, -1.43], "Al144": [-1.83, 2.47, -2.09], "H107": [-1.97, -3.68, 0.75], "As5": [0.9, 4.5, 0.56], "O149": [0.55, 1.31, -4.38], "Ga16": [1.82, -3.5, 2.19], "O197": [-3.73, 2.15, -1.86], "O242": [-1.3, -0.78, -4.6], "In11": [4.45, -0.82, 2.19], "O127": [-2.2, 4.33, -2.1], "Ga10": [-4.64, 2.18, 2.06], "As24": [2.94, -2.13, 3.84], "Al115": [-0.98, 5.26, -1.23], "Al173": [3.96, -1.32, -3.7], "In13": [-1.43, 5.23, 1.91], "Al118": [5.13, -3.14, -1.65], "As1": [5.59, 3.09, 0.52], "O183": [5.51, -2.19, -4.01]}, "top, those over 0.1 Å from the start": {"H249": [0.0, 0.0, 0.0], "F248": [-0.09, 0.91, -0.29], "As7": [1.06, -1.69, 0.64], "In15": [-1.47, -0.68, 2.06], "As8": [2.55, 0.27, 1.02], "O160": [-1.92, 0.34, -2.24], "H108": [2.91, 0.51, -0.42], "Al233": [1.02, 1.19, -2.65], "O205": [-0.09, 2.52, -2.15], "As4": [-3.7, -0.07, 0.91], "Al144": [-1.89, 2.44, -2.36], "As5": [0.81, 4.45, 0.56], "O197": [-3.63, 2.21, -1.76], "In11": [4.61, -0.84, 2.24], "Ga10": [-4.48, 2.05, 1.91]}, "end, those over 0.1 Å from the start": {"H249": [1.72, -0.77, 0.98], "F248": [-0.05, -0.19, -1.75], "As7": [0.84, -1.92, 0.52], "In15": [-1.29, -0.66, 1.79], "As8": [3.83, 1.62, 0.94], "O160": [-2.24, 0.38, -2.27], "H108": [3.59, 1.28, -0.5], "O167": [2.05, -0.54, -2.88], "Al233": [0.97, 0.94, -2.64], "Al111": [1.75, -2.12, -1.93], "O205": [-0.16, 2.33, -2.0], "O176": [0.0, -2.39, -2.65], "Ga14": [1.65, 2.64, 2.02], "Al152": [-1.35, -1.16, -2.74], "As23": [0.3, 0.89, 3.29], "As4": [-3.67, 0.02, 0.97], "Al218": [-3.74, 0.47, -1.34], "Al144": [-1.97, 2.31, -2.3], "H107": [-1.84, -3.59, 0.7], "As5": [0.87, 4.55, 0.47], "O149": [0.4, 1.27, -4.31], "O197": [-3.81, 2.23, -1.71], "In11": [4.73, -0.71, 2.06], "O127": [-2.23, 4.2, -2.02], "Ga10": [-4.4, 2.06, 2.11], "As24": [3.04, -1.97, 3.64], "Al173": [3.65, -1.23, -3.61], "In13": [-1.35, 5.35, 1.94], "Al118": [5.16, -3.05, -1.98], "As1": [5.69, 3.25, 0.75], "O183": [5.44, -2.25, -3.79]}}, "other_routes_in_r²SCAN": ["Both its ends relaxed to the same bonds.", "Its top lies 0.00 eV over the given one's, and in it O205–H249 also breaks, F248–H249 doesn't change as named, As1–As8 also forms and As8–F248 doesn't change as named."], "run_times": ["r²SCAN relaxation in our DFT code (247 atoms): 162 s on 16 vCPUs (AMD EPYC).", "r²SCAN single point with a search for lower states in our DFT code (247 atoms): 108 s on 32 vCPUs (AMD EPYC).", "sketches of the reaction's routes from a model of springs: 3 s on 2 vCPUs (Intel Xeon).", "searches for saddles and their ends with a learned potential, and not DFT (249 atoms): 124 s on one shared H100.", "r²SCAN single point in our DFT code, 6 runs (249 atoms): 75 to 372 s each on 16 vCPUs (AMD EPYC, Intel Xeon).", "r²SCAN relaxation of a reaction's end in our DFT code, 14 runs (249 atoms): 136 to 741 s each on 16 vCPUs (AMD EPYC, AMD EPYC 9755, Intel Xeon, Intel Xeon 6975P-C).", "search of the reaction's routes with the learned potential PET-MAD (249 atoms): 940 s on 16 vCPUs (AMD EPYC).", "r²SCAN elastic band in our DFT code, 2 runs (249 atoms): 1,161 to 3,174 s each on 32 vCPUs (AMD EPYC, Intel Xeon).", "r²SCAN elastic band in our DFT code (249 atoms): 110 s on one H100.", "r²SCAN single point with a search for lower states in our DFT code, 3 runs (249 atoms): 15 to 20 s each on one H100.", "HSE06 relaxation in our DFT code (247 atoms): 280 s on 32 vCPUs (AMD EPYC).", "HSE06 single point with a search for lower states in our DFT code (247 atoms): 54 s on one H200.", "HSE06 relaxation of a reaction's end in our DFT code, 2 runs (249 atoms): 20 to 21 s each on one H100.", "HSE06 elastic band in our DFT code (249 atoms): 193 s on one H100.", "HSE06 single point with a search for lower states in our DFT code, 3 runs (249 atoms): 54 to 57 s each on one H100.", "HISS single point with a search for lower states in our DFT code, 3 runs (249 atoms): 70 to 71 s each on one H100.", "HISS single point with a search for lower states in our DFT code (247 atoms): 81 s on one H200.", "RPBE single point with a search for lower states in our DFT code, 3 runs (249 atoms): 13 to 18 s each on one H100.", "RPBE single point with a search for lower states in our DFT code (247 atoms): 78 s on 32 vCPUs (AMD EPYC).", "r²SCAN+rVV10 single point with a search for lower states in our DFT code, 3 runs (249 atoms): 15 to 20 s each on one H100.", "r²SCAN+rVV10 single point with a search for lower states in our DFT code (247 atoms): 88 s on 32 vCPUs (AMD EPYC).", "r²SCAN displacements of hydrogen in our DFT code, 3 runs (249 atoms): 306 to 418 s each on 16 vCPUs (AMD EPYC, Intel Xeon, Intel Xeon 6975P-C)."]}